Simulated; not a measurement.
{"formula": "Cu2GaBS4", "space_group": "I-4", "property": "point defect", "of": {"defect": "interstitial H"}, "method": {"name": "HSE06 supercell at one k-point, with the atoms held where r²SCAN left them after a search in PBEsol, and corrected for its size", "program": "VASP 6.6.1, with our DFT code for the band gap and the permittivities, and pydefect 0.10.1 for the correction", "known_error": "Hydrogen's levels were 0.09 eV from measured ones on average in eight semiconductors, though in wide gaps it came out deep where a shallow state is also seen."}, "notes": ["Charges from +1 to −1 were calculated, in a supercell of 48 atoms whose images lie 9.5 Å apart. There, at one mean-value k-point, away from Γ, VASP relaxed eleven defect structures with PBEsol, and then, with r²SCAN, the best at each charge that the defect held. A relaxation stops, often at its first step in the second functional, once it is predicted to gain under 4 meV more in the first or 8 meV in the second, and that gain is counted. One that runs out of steps may have up to 50 meV left. The size correction (after Kumagai and Oba) uses a static permittivity of 9.4 to 9.7 by axis.", "Only its likeliest places were calculated, so a lower one may have been missed. Only the nearest neighbours are listed, so longer bonds may be left out.", "The remaining notes are on the crystal's structure and ground state.", "r²SCAN puts Cu's and Ag's filled d levels too high, so such a compound's gap is typically 0.6 to 1.1 eV too narrow, and can close."], "caution": "Some of these results are doubtful; see the notes after them.", "values": {"host_band_gap_eV": 3.08, "stable_charges": [1, -1], "transition_levels": [{"charges": "+1/-1", "above_valence_band_eV": 1.19, "below_conduction_band_eV": 1.89}]}, "structure": {"cell": {"a": 5.138, "c": 9.851}, "sites": [["Cu", "2a", 0, 0, 0], ["Cu", "2c", 0, 0.5, 0.25], ["Ga", "2b", 0, 0, 0.5], ["B", "2d", 0, 0.5, 0.75], ["S", "8g", 0.2185, 0.2778, 0.8627]], "relaxed_in": "r²SCAN", "starting_structure": "a calculated one from the Open Quantum Materials Database"}, "ground_state": {"method": "r²SCAN", "program": "our DFT code", "energy_above_hull_meV_per_atom": 9, "magnetic_order": "none"}, "notes_on_the_results": {"notes": ["VASP then ran HSE06 on three of the defect's structures and on the perfect cell, with the atoms held. Those are the states that were stable in r²SCAN or might become so, and the hybrid hasn't tested any other charge. The valence-band top is the perfect cell's highest level, moved by r²SCAN's step from its k-point to the true top, and the gap of 3.1 eV is HSE06's by our DFT code.", "As the Fermi level rises through the gap, the defect's charge goes from +1 to −1. (+1/−1) lies 1.19 eV above the valence-band top and 1.89 eV below the conduction-band bottom. It takes more than one electron at once (negative U), and there the charge 0 lies 0.39 eV higher.", "Counting from the valence-band top, the study from r²SCAN's energies, in the same gap, has (+1/−1) at 1.16 eV.", "At a charge of +1, it has 1 S at 1.37 Å. At a charge of −1, it has 1 B at 1.19 Å, and one B atom has moved 1.0 Å towards it.", "HSE06 often makes so wide a gap too narrow, by a few tenths of an eV or, in the widest, by over 2 eV, so levels may lie further from one edge or both than is given, and one just inside the true gap may be missed."]}, "run_times": {"this_property": ["Our DFT code, r²SCAN single point (8 atoms, 75 k-points): 9 s on 4 vCPUs (AMD EPYC).", "Our DFT code, HSE06 single point with band energies (8 atoms, 75 k-points, bands at 5 k-points): 46 s on 16 vCPUs (AMD EPYC).", "Our DFT code, r²SCAN single point with band energies (8 atoms, 128 k-points, bands at 4 k-points): 9 s on 4 vCPUs (AMD EPYC).", "Our DFT code, r²SCAN DFPT Γ-point phonons, permittivity and Born charges with their ground state (8 atoms, 128 k-points, further k-points of its own for the field's response): 21 s on 16 vCPUs (AMD EPYC).", "pydefect, finite-size charge corrections, 19 runs: 2 to 3 s each on 4 vCPUs (AMD EPYC), summing to 48 s.", "Its runs, timed or not, include those on the perfect crystal, and the semilocal search for the defect's structures."]}}